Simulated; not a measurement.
{"formula": "Ba5Al5Ge", "space_group": "P-6m2", "property": "relaxed structure and formation energy", "method": {"name": "r²SCAN", "program": "dft", "known_error": "On alloys and other crystals with few anions or none in our tests, it missed measured formation enthalpies by 0.05 eV per atom and volumes by 1.5% on average. Its competing phases and elements may have used any of our builds. Put on one zero, their energies agreed within 0.13 meV per atom in nine of ten, but about one magnetic run in fifty ended in another state."}, "notes": ["A learned potential took the relaxation's first steps, and DFT finished it. No distortion of lower symmetry was looked for, except any that an order of spins or orbitals brings, so the crystal may be unstable against one.", "The hull is built from a list of measured and predicted phases of these elements, in the same method. Most of those were relaxed by a learned potential and then loosely by DFT, which in a few left the potential's cell as it was.", "The states at the Fermi level are averaged over about 0.1 eV.", "A label such as Ba1 counts that element's sites, in the structure's order.", "The formation energy is relative to bcc Ba, fcc Al and diamond Ge.", "Our list of phases has no other structure of this formula, so none was compared."], "values": {"formation_energy_eV_per_atom": -0.384, "energy_above_hull_meV_per_atom": 7, "cohesive_energy_eV_per_atom": 3.3, "band_gap_eV": 0.0, "states_at_fermi_level_per_eV_per_atom": 0.31, "unenhanced_sommerfeld_coefficient_mJ_per_K2_per_mol_of_atoms": 0.73, "density_g_per_cm3": 4.29, "volume_Å3_per_atom": 31.5, "magnetic_order": "none", "dimensions_of_bonding": 3, "is_polar": false, "nearest_neighbours_Å": {"Al–Al": 2.7, "Ba–Al": 3.46, "Ba–Ge": 3.46, "Ba–Ba": 3.72}, "neighbours": {"Ba1": "3 Ge at 3.46 Å, 2 Al at 3.60 Å and 6 Ba at 4.11 Å", "Ba2": "9 Al (3 at 3.46 and 6 at 3.60 Å), 1 Ge at 3.57 Å and 4 Ba (3 at 3.72 and 1 at 3.98 Å)", "Ba3": "7 Ba (3 at 3.72, 3 at 4.11 and 1 at 4.42 Å), 6 Al at 3.73 Å and 3 Ge at 4.11 Å", "Al1": "3 Al at 2.70 Å and 7 Ba (3 at 3.46, 1 at 3.60 and 3 at 3.73 Å)", "Al2": "6 Al (2 at 2.70, 2 at 2.80 and 2 at 3.19 Å) and 6 Ba (4 at 3.60 and 2 at 3.73 Å) [distorted icosahedron]", "Ge": "11 Ba (3 at 3.46, 2 at 3.57 and 6 at 4.11 Å)"}, "lowest_mixture_of_other_formulas": [{"formula": "Ba21Al40", "space_group": "P31m", "share_of_atoms": 0.396, "formation_energy_eV_per_atom": -0.298, "structure_is_from": "the Materials Project"}, {"formula": "Ba7Al10", "space_group": "R-3m", "share_of_atoms": 0.331, "formation_energy_eV_per_atom": -0.299, "structure_is_from": "the Materials Project"}, {"formula": "Ba2Ge", "space_group": "Pnma", "share_of_atoms": 0.273, "formation_energy_eV_per_atom": -0.64, "structure_is_from": "the Materials Project"}], "energy_above_that_mixture_meV_per_atom": 7}, "structure": {"cell": {"a": 5.995, "c": 11.132}, "sites": [["Ba", "1a", 0, 0, 0], ["Ba", "2h", "1/3", "2/3", 0.3211], ["Ba", "2i", "2/3", "1/3", 0.1985], ["Al", "2g", 0, 0, 0.3234], ["Al", "3k", 0.8224, 0.1776, 0.5], ["Ge", "1c", "1/3", "2/3", 0]], "relaxed_in": "r²SCAN", "before_relaxation": {"source": "a calculated one from the Alexandria database", "space_group": "P-6m2", "cell": {"a": 6.042, "c": 11.086}, "sites": [["Ba", "1a", 0, 0, 0], ["Ba", "2h", "1/3", "2/3", 0.3231], ["Ba", "2i", "2/3", "1/3", 0.1983], ["Al", "2g", 0, 0, 0.3221], ["Al", "3k", 0.8217, 0.1783, 0.5], ["Ge", "1c", "1/3", "2/3", 0]]}}, "notes_on_the_results": {"notes": ["The relaxed crystal is itself among the listed phases, one built by analogy with a form of Ba₅Al₅Sn.", "No moments survive from a start with parallel spins."]}, "run_times": {"relaxation_and_ground_state": ["The learned potential PET-MAD, first guess at the structure, which DFT may not use (11 atoms): 13 s on 4 vCPUs (AMD EPYC).", "r²SCAN single point, 4 runs (11 atoms): from 11 s (144 k-points, light settings) to 23 s (144 k-points, spin-polarised, light settings) on 4 vCPUs (AMD EPYC), summing to 76 s.", "r²SCAN relaxation (11 atoms, 196 k-points, 4 steps): 7 s on 16 vCPUs (AMD EPYC).", "r²SCAN single point with band energies (11 atoms, 196 k-points, bands at 84 k-points): 13 s on 16 vCPUs (AMD EPYC).", "Together these used 11 vCPU-minutes."]}}